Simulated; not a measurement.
{"series": "The resistivity of N paired with a vacancy or a displaced atom in conductors for wiring (those whose own defects typically add over 60 µΩ·cm per at.%)", "what_changes": "the conductor, and the pair", "about": "These values are gathered from the members' own records, and the series may have further members that aren't given here. A pair of members is compared in the methods that have both. The methods disagree on it if two put it in opposite orders, each by more than any stated margin, and it's otherwise too close to tell if one is within that margin. Signs are counted likewise. A percentage is null where the mean size is within the margin. Agreement between methods doesn't show that they're right.", "quantities": [{"quantity": "the added resistivity in the dilute limit, in µΩ·cm per at.%, as a mean over directions", "methods_and_checks": ["The cold residual resistivity of a lone relaxed defect, by plane-wave PAW DFT, with no spin–orbit coupling. This method passed its lab check on elemental metals. The main method differed from the measured residual resistivities of 67 solutes and vacancies, in 12 elemental metals, by 30% on average, where our limit for passing is 35%. The 6 vacancies were off by a factor of 1.6 on average (5 too high), and the 12 solutes in cobalt by a factor of 1.6 on average (11 too low). The worst was a magnetic solute, too low by a factor of 4.9 in r²SCAN, but within a quarter in three other functionals. The main method differed from 6 less certain values, among them Ru's only two, by a factor of 2.3 on average. We found no measurement for Rh, Ir or a compound."], "members": [{"member": "Al6Re: N in another hole 3.0 Å from a vacancy on the Al site 8f", "note": "Defects add very much in this crystal, as they do in semimetals. The value is only the slope at vanishing concentration, with the pure, cold crystal's Fermi level. A whole at.% would shift and blur the bands, and may add far less, as it may at room temperature.", "r²SCAN": 100.0, "PBEsol": 97.8, "RPBE": 98.6, "LAK": 99.3}, {"member": "PtAl: N near the Al site, with its atom gone and one or more others displaced", "note": "Defects add very much in this crystal, as they do in semimetals. The value is only the slope at vanishing concentration, with the pure, cold crystal's Fermi level. A whole at.% would shift and blur the bands, and may add far less, as it may at room temperature. The small cell's value is 17% lower, so the large one's may not have converged. A host atom has moved 2.55 Å from its site, so the method is less reliable for it. Spin–orbit coupling, which these values lack, raises the small cell's by 44%.", "r²SCAN": 192.0, "PBEsol": 192.0, "RPBE": 185.0, "LAK": 199.0}, {"member": "Ti3Al: N near the Al site, with its atom gone and one or more others displaced"}, {"member": "Ti5Si3: N at a vacancy of Si, near Si on the Ti site 4d", "note": "Defects add very much in this crystal, as they do in semimetals. The value is only the slope at vanishing concentration, with the pure, cold crystal's Fermi level. A whole at.% would shift and blur the bands, and may add far less, as it may at room temperature. In r²SCAN it lies 3.4 eV above two separate defects, N between the sites and a vacancy on the Ti site 4d, so it's probably only metastable against parting into those.", "r²SCAN": 113.0, "PBEsol": 108.0, "RPBE": 114.0, "LAK": 117.0}]}]}